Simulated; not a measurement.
{"formula": "LaNiCuGaSn", "space_group": "P4/nmm", "property": "Bader charges", "method": {"name": "r²SCAN, with Bader's analysis of the density", "program": "our DFT code", "known_error": "In our tests on over 100 crystals, our DFT code's and VASP's mean charges of an element differed by 0.01 e in the median, and by about 0.3 e at most, in perchlorates, where our DFT code's match a calculation with all the electrons."}, "notes": ["A Bader charge is not an oxidation state: in a salt it's usually smaller, and in an alloy it also counts how the atoms share the space.", "Our own script averages the atoms' charges, and gives any maximum of the density on a bond between two like atoms of a non-metal or metalloid to those atoms.", "Electrons between the atoms, as in an electride, count as an atom's unless the density has a maximum there.", "The values leave out spin–orbit coupling."], "structure": {"origin_choice": 2, "cell": {"a": 4.383, "c": 10.025}, "sites": [["La", "2c", 0.25, 0.25, 0.2353], ["Ni", "2c", 0.25, 0.25, 0.639], ["Cu", "2a", 0.75, 0.25, 0], ["Ga", "2c", 0.25, 0.25, 0.8776], ["Sn", "2b", 0.75, 0.25, 0.5]], "relaxed_in": "r²SCAN", "starting_structure": "a calculated one from the Open Quantum Materials Database"}, "values": {"mean_charges_e": {"La": 1.53, "Ni": -0.69, "Cu": -0.45, "Ga": -0.31, "Sn": -0.08}, "mean_basin_volumes_Å3": {"La": 22.1, "Ni": 17.0, "Cu": 16.6, "Ga": 18.6, "Sn": 22.0}}, "ground_state": {"method": "r²SCAN", "program": "our DFT code", "energy_above_hull_meV_per_atom": 50, "magnetic_order": "none"}, "run_times": {"this_property": ["Our DFT code, r²SCAN single point with Bader charges (10 atoms, 486 k-points): 39 s on 4 vCPUs (Intel Xeon)."]}}